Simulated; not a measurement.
{"formula": "Sr2Pd3CuGe4", "space_group": "P-4m2", "property": "relaxed structure and formation energy", "method": {"name": "r²SCAN", "program": "dft", "known_error": "On alloys and other crystals with few anions or none in our tests, it missed measured formation enthalpies by 0.05 eV per atom and volumes by 1.5% on average. Its competing phases and elements may have used any of our builds. Put on one zero, their energies agreed within 0.13 meV per atom in nine of ten, but about one magnetic run in fifty ended in another state."}, "notes": ["A learned potential took the relaxation's first steps, and DFT finished it. No distortion of lower symmetry was looked for, except any that an order of spins or orbitals brings, so the crystal may be unstable against one.", "The hull is built from a list of measured and predicted phases of these elements, in the same method. Most of those were relaxed by a learned potential and then loosely by DFT, which in a few left the potential's cell as it was.", "In our tests the cohesive energies of 22 transition metals missed by 0.4 eV per atom on average, and a compound carries its elements' errors in proportion.", "The states at the Fermi level are averaged over about 0.1 eV.", "A label such as Pd1 counts that element's sites, in the structure's order.", "The formation energy is relative to fcc Sr (ferromagnetic in r²SCAN, unlike the real metal; the moments lower that metal by about 8 meV per Sr atom), fcc Pd (ferromagnetic in r²SCAN, unlike the real metal; the moments lower that metal by about 10 meV per Pd atom), fcc Cu and diamond Ge.", "Our list of phases has no other structure of this formula, so none was compared."], "structure": {"cell": {"a": 4.374, "c": 10.206}, "sites": [["Sr", "2g", 0, 0.5, 0.2493], ["Pd", "1a", 0, 0, 0], ["Pd", "2g", 0, 0.5, 0.628], ["Cu", "1b", 0.5, 0.5, 0], ["Ge", "1c", 0.5, 0.5, 0.5], ["Ge", "1d", 0, 0, 0.5], ["Ge", "2g", 0, 0.5, 0.8789]], "relaxed_in": "r²SCAN", "before_relaxation": {"source": "a calculated one from the Alexandria database", "space_group": "P-4m2", "cell": {"a": 4.389, "c": 10.424}, "sites": [["Sr", "2g", 0, 0.5, 0.2492], ["Pd", "1a", 0, 0, 0], ["Pd", "2g", 0, 0.5, 0.6298], ["Cu", "1b", 0.5, 0.5, 0], ["Ge", "1c", 0.5, 0.5, 0.5], ["Ge", "1d", 0, 0, 0.5], ["Ge", "2g", 0, 0.5, 0.8777]]}}, "values": {"formation_energy_eV_per_atom": -0.612, "energy_above_hull_meV_per_atom": 37, "cohesive_energy_eV_per_atom": 4.14, "band_gap_eV": 0.0, "states_at_fermi_level_per_eV_per_atom": 0.44, "unenhanced_sommerfeld_coefficient_mJ_per_K2_per_mol_of_atoms": 1.03, "density_g_per_cm3": 7.22, "volume_Å3_per_atom": 19.53, "magnetic_order": "none", "dimensions_of_bonding": 3, "is_polar": false, "nearest_neighbours_Å": {"Cu–Ge": 2.51, "Pd–Ge": 2.51, "Sr–Pd": 3.34}, "neighbours": {"Sr": "6 Pd (4 at 3.34 and 2 at 3.36 Å), 2 Cu at 3.36 Å and 8 Ge (4 at 3.36 and 4 at 3.37 Å) [1 more Ge at 3.78 Å]", "Pd1": "4 Ge at 2.51 Å, 4 Cu at 3.09 Å and 4 Sr at 3.36 Å", "Pd2": "5 Ge (4 at 2.55 and 1 at 2.56 Å) and 4 Sr at 3.34 Å", "Cu": "4 Ge at 2.51 Å, 4 Pd at 3.09 Å and 4 Sr at 3.36 Å", "Ge1 and Ge2": "4 Pd at 2.55 Å, 4 Ge at 3.09 Å and 4 Sr at 3.37 Å", "Ge3": "3 Pd (2 at 2.51 and 1 at 2.56 Å), 2 Cu at 2.51 Å and 4 Sr at 3.36 Å [1 more Sr at 3.78 Å]"}, "lowest_mixture_of_other_formulas": [{"formula": "SrPd2Ge2", "space_group": "I4/mmm", "share_of_atoms": 0.75, "formation_energy_eV_per_atom": -0.731, "structure_is_from": "the Materials Project"}, {"formula": "SrCu2Ge2", "space_group": "I4/mmm", "share_of_atoms": 0.25, "formation_energy_eV_per_atom": -0.403, "structure_is_from": "the Materials Project"}], "energy_above_that_mixture_meV_per_atom": 37}, "notes_on_the_results": {"notes": ["No lower state came from starting with parallel or opposed spins."]}, "run_times": {"relaxation_and_ground_state": ["The learned potential PET-MAD, first guess at the structure, which DFT may not use (10 atoms): 11 s on 4 vCPUs (AMD EPYC).", "r²SCAN single point, 9 runs (10 atoms): from 7 s (196 k-points, light settings) to 34 s (192 k-points, spin-polarised, light settings) on 4 vCPUs, summing to 3.2 min.", "r²SCAN single point, 3 runs (20 atoms, spin-polarised, light settings): from 14 s (98 k-points) to 41 s (96 k-points) on 16 vCPUs, summing to 89 s.", "r²SCAN relaxation (10 atoms, 196 k-points, 5 steps): 24 s on 4 vCPUs (AMD EPYC).", "r²SCAN relaxation (10 atoms, 432 k-points, 5 steps): 20 s on 16 vCPUs (Intel Xeon).", "r²SCAN single point with band energies (10 atoms, 256 k-points, bands at 115 k-points): 30 s on 16 vCPUs (Intel Xeon).", "Together these used 52 vCPU-minutes."]}}